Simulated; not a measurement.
{"formula": "Rh2Al3", "space_group": "I4/mmm", "property": "relaxed structure and formation energy", "method": {"name": "r²SCAN", "program": "dft", "known_error": "On alloys and other crystals with few anions or none in our tests, it missed measured formation enthalpies by 0.05 eV per atom and volumes by 1.5% on average. Its competing phases and elements may have used any of our builds. Put on one zero, their energies agreed within 0.13 meV per atom in nine of ten, but about one magnetic run in fifty ended in another state."}, "notes": ["A learned potential took the relaxation's first steps, and DFT finished it. No distortion of lower symmetry was looked for, except any that an order of spins or orbitals brings, so the crystal may be unstable against one.", "The hull is built from a list of measured and predicted phases of these elements, in the same method. Most of those were relaxed by a learned potential and then loosely by DFT, which in a few left the potential's cell as it was.", "In our tests the cohesive energies of 22 transition metals missed by 0.4 eV per atom on average, and a compound carries its elements' errors in proportion.", "The states at the Fermi level are averaged over about 0.1 eV.", "A label such as Al1 counts that element's sites, in the structure's order.", "The formation energy is relative to fcc Rh and fcc Al.", "Our list of phases has no other structure of this formula, so none was compared."], "caution": "Some of these results are doubtful; see the notes after them.", "values": {"formation_energy_eV_per_atom": -0.931, "energy_above_hull_meV_per_atom": 63, "cohesive_energy_eV_per_atom": 5.26, "band_gap_eV": 0.0, "states_at_fermi_level_per_eV_per_atom": 0.61, "unenhanced_sommerfeld_coefficient_mJ_per_K2_per_mol_of_atoms": 1.45, "density_g_per_cm3": 6.95, "volume_Å3_per_atom": 13.71, "magnetic_order": "none", "dimensions_of_bonding": 3, "is_polar": false, "nearest_neighbours_Å": {"Rh–Al": 2.54}, "neighbours": {"Rh": "9 Al (4 at 2.54, 4 at 2.65 and 1 at 2.86 Å) and 5 Rh (1 at 2.99 and 4 at 3.10 Å)", "Al1": "8 Rh at 2.65 Å and 6 Al (2 at 2.77 and 4 at 3.10 Å)", "Al2": "5 Rh (4 at 2.54 and 1 at 2.86 Å) and 5 Al (4 at 2.71 and 1 at 2.77 Å)"}, "lowest_mixture_of_other_formulas": [{"formula": "RhAl", "space_group": "Pm-3m", "share_of_atoms": 0.533, "formation_energy_eV_per_atom": -1.167, "structure_is_from": "the Materials Project"}, {"formula": "Rh2Al5", "space_group": "P6_3/mmc", "share_of_atoms": 0.467, "formation_energy_eV_per_atom": -0.797, "structure_is_from": "the Materials Project"}], "energy_above_that_mixture_meV_per_atom": 63}, "structure": {"cell": {"a": 3.101, "c": 14.259}, "sites": [["Rh", "4e", 0, 0, 0.395], ["Al", "2a", 0, 0, 0], ["Al", "4e", 0, 0, 0.1942]], "relaxed_in": "r²SCAN", "before_relaxation": {"source": "a calculated one from the Alexandria database", "space_group": "I4/mmm", "cell": {"a": 3.135, "c": 14.285}, "sites": [["Rh", "4e", 0, 0, 0.3947], ["Al", "2a", 0, 0, 0], ["Al", "4e", 0, 0, 0.1945]]}}, "notes_on_the_results": {"notes": ["In a separate calculation of its elastic constants at 0 K, a strain lowered the structure's energy, so it came out mechanically unstable. These values are for it undistorted.", "The relaxed crystal is itself among the listed phases, one from Alexandria.", "No lower state came from starting with parallel or opposed spins."]}, "run_times": {"relaxation_and_ground_state": ["The learned potential PET-MAD, first guess at the structure, which DFT may not use (5 atoms): 13 s on 4 vCPUs (AMD EPYC).", "r²SCAN single point, 11 runs: from 4 s (5 atoms, 576 k-points, light settings) to 12 s (10 atoms, 256 k-points, spin-polarised, light settings) on 4 vCPUs (AMD EPYC), summing to 86 s.", "r²SCAN single point (10 atoms, 288 k-points, spin-polarised, light settings): 6 s on 16 vCPUs (AMD EPYC).", "r²SCAN relaxation (5 atoms, 576 k-points, 6 steps): 10 s on 4 vCPUs (AMD EPYC).", "r²SCAN single point with band energies (5 atoms, 675 k-points, bands at 283 k-points): 9 s on 4 vCPUs (AMD EPYC).", "Together these used 9.5 vCPU-minutes."]}}